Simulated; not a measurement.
{"material": "amorphous Ta₆₂Hf₁₇Ge₁₁Si₁₀ oxide", "nominal_atomic_percent": {"Ge": 3.32, "Hf": 5.14, "O": 69.79, "Si": 3.02, "Ta": 18.73}, "how_its_cells_were_made": "The learned potential PET-MAD-S 1.6 cooled 6 melts of about 98 atoms (starting temperature 4100 to 4400 K) at 89 to 98 K/ps, with its pressure corrected to DFT's, to 45% of their starting temperature, and then to 300 K in a few ps. VASP, in r²SCAN+rVV10 without spin, then relaxed each glass's atoms and volume at 0 K. Springs kept the hot anions from pairing. So fast a quench leaves more disorder than a real glass has, and the composition may really crystallise or unmix.", "cells": 6, "density": {"method": "The volume that VASP's r²SCAN+rVV10 gave after the learned potential's quench.", "known_error": "It was 4% from the measured density (root mean square) in 45 oxide glasses and dense films.", "g_per_cm3": 6.78}, "thermal_conductivity": {"method": "Calculated by the harmonic theory of Allen and Feldman, in r²SCAN+rVV10 without spin, by our plane-wave PAW DFT code. That relaxed each cell's atoms again at its volume, to 0.003 eV/Å, and found its force constants by perturbation theory, at 500 eV and Γ. They were interpolated to 4×4×4 wavevectors, with the long-ranged forces of the Born charges. A mode's diffusivity sums its couplings to the others by the heat flux, and we gave that sum's delta function a Gaussian's standard deviation of 1.1 to 1.2 meV, which is four spacings of the lower half of the modes. The modes have Bose–Einstein statistics, and the structure is frozen at every temperature. Anharmonicity, the long free paths of sound waves, any electrons' heat and a film's interfaces are left out.", "known_error": "It usually reads low, and it failed its check on films. For about 55 bulk oxide glasses at room temperature, it gave a median 0.8 of the measured value, and 0.65 to 1.1 for eight in ten. About a quarter of those were measured as diffusivities, which we multiplied by our own heat capacities. For 19 oxide and nitride films the median was 0.8 too, but that range was 0.5 to 1.6, and it predicted the changes between one laboratory's films no better than assuming none. In–Zn and In–Ga–Zn oxides read 0.45 to 0.75, and no oxide of Hf or Zr could be checked. Other temperatures are nearly unchecked, and the cold values can be much lower still, as Si₃N₄'s was at 100 K.", "numerical_tests": "In tests on three to fourteen oxide cells each, other k-points, a higher cutoff or HSE06 moved the value at 300 K by under 2%. Twice the atoms moved Al₂O₃'s by 2%, and SiO₂'s by −1 ± 8%. VASP's force constants, with our own sum, agreed within 3% in two cells.", "cautions": ["Some of these results are doubtful; see the notes after them."], "at_300_k_w_per_m_k": 0.627, "its_standard_error_over_the_cells": 0.01, "by_cell_at_300_k_w_per_m_k": {"1": 0.62, "2": 0.645, "3": 0.639, "4": 0.611, "5": 0.581, "6": 0.665}, "thermal_diffusivity_at_300_k_mm2_per_s": 0.295, "by_temperature_w_per_m_k": {"100 K": 0.336, "150 K": 0.444, "200 K": 0.523, "250 K": 0.582, "300 K": 0.627, "400 K": 0.687, "500 K": 0.724, "600 K": 0.747}, "notes_on_the_results": {"cautions": ["In cell 4, some interpolated modes away from Γ are imaginary, and are left out."]}}, "minimum_thermal_conductivity": {"method": "Cahill and Pohl's formula, for comparison, with the speeds of sound from Voigt's averages of VASP's r²SCAN+rVV10 elastic constants. For those a learned potential proposed how the ions follow a strain.", "known_error": "For about 75 oxides and nitrides, the value at 300 K was a median 1.0 times the measured one, and 0.7 to 1.6 for eight in ten. Such cells' Young's moduli average about a fifth under the measured ones, so the speeds are probably a tenth low.", "longitudinal_and_transverse_speeds_km_per_s": [4.01, 2.26], "at_300_k_w_per_m_k": 0.76, "at_high_temperature_w_per_m_k": 0.81}, "thermodynamics": {"method": "Our harmonic sums over the same r²SCAN+rVV10 modes of our DFT code, at constant volume.", "known_error": "They weren't checked against measurements. They leave out anharmonicity, expansion, the glass transition and the configurational entropy.", "heat_capacity_j_per_g_k": {"100 K": 0.135, "150 K": 0.198, "200 K": 0.247, "250 K": 0.284, "300 K": 0.314, "400 K": 0.353, "500 K": 0.377, "600 K": 0.392}, "vibrational_entropy_at_300_k_j_per_k_and_mole_of_atoms": 19.7, "zero_point_energy_mev_per_atom": 75.2}, "vibrations": {"method": "Our sums over the same harmonic r²SCAN+rVV10 modes and Allen–Feldman diffusivities of our DFT code, with the cells pooled. A participation ratio is 1 where all atoms share a mode's energy equally.", "known_error": "They weren't checked against measurements. In four cells of various glasses, VASP's wavenumbers agreed within about 5 cm⁻¹ (root mean square). So small a cell describes the lowest band poorly, and overstates a localised mode's participation ratio.", "columns": ["per cent of the modes", "their mean diffusivity in mm²/s", "per cent of the conductivity at 300 K", "their mean participation ratio at Γ", "per cent of the infrared intensity at Γ, by the Born charges of every cell"], "by_wavenumber_per_cm": {"0 to 100": [10.6, 0.513, 25.4, 0.25, 0.4], "100 to 200": [17.3, 0.329, 25.7, 0.35, 3.7], "200 to 300": [15.7, 0.265, 17.4, 0.37, 9.4], "300 to 400": [13.0, 0.241, 11.8, 0.34, 12.7], "400 to 500": [11.7, 0.18, 6.9, 0.26, 11.4], "500 to 600": [7.6, 0.169, 3.5, 0.18, 13.7], "600 to 700": [7.3, 0.225, 3.6, 0.17, 17.8], "700 to 800": [5.5, 0.276, 2.7, 0.19, 14.6], "800 to 900": [4.4, 0.313, 1.9, 0.18, 8.3], "900 to 1000": [4.6, 0.199, 1.0, 0.13, 5.0], "1000 to 1100": [2.0, 0.084, 0.1, 0.07, 2.7], "1100 to 1200": [0.1, 0.052, 0.0, 0.02, 0.2]}}, "dielectric_response": {"method": "Perturbation theory in r²SCAN+rVV10 by our DFT code, on a shifted 2×2×2 mesh, with the ions' part from the harmonic modes at Γ. One soft mode can dominate that part in a cell, so these are medians over every cell.", "known_error": "These weren't themselves checked against measurements. In 356 oxide cells both constants were a median 2% above those of a method in VASP, whose static constant erred by about 25% against measured oxides. That one was 1.6 to 1.8 times too high for five of nine films with much La or Zr, and only 0.4 to 0.6 of the four highest measured constants, those of Nb₂O₅, SrTa₂O₆, LaLuO₃ and a bismuth borate.", "electronic_dielectric_constant": 3.84, "static_dielectric_constant": 14.1, "mean_born_charges_e": {"Ge": 3.77, "Hf": 5.19, "O": -2.29, "Si": 3.86, "Ta": 5.83}}, "run_times": ["r²SCAN+rVV10 relaxation, perturbation theory with a field and Allen–Feldman sums in our DFT code, 6 runs (96 to 103 atoms): 579 to 760 s each on 16 vCPUs (AMD EPYC)."]}